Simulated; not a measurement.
{"formula": "Sr2MnNi3Ge4", "space_group": "P-4m2", "property": "electric field gradients and quadrupole couplings", "method": {"name": "r²SCAN", "program": "our DFT code", "known_error": "In our tests on 74 crystals, none a known magnet or with a U, 83 quadrupole couplings lay typically 10% from the measured ones, but small ones can be far off, and in four salts with nearly degenerate d orbitals Fe's Mössbauer splittings were mostly 1.6 to 3 times too large."}, "notes": ["The gradients are for atoms at rest. Vzz is the tensor's principal value of largest size. A coupling is the size of eQVzz/h, for the isotope's tabulated quadrupole moment Q (Stone, IAEA, INDC(NDS)-0833, 2021). A site's number counts its element's sites in the structure's order.", "The gradients are those of the magnetic state, whose order, uneven filling of the orbitals or slight distortion can give a site a gradient or an asymmetry that the structure's symmetry forbids. Where it makes a site's atoms differ, the largest is given. An NQR line leaves out the hyperfine field of that order, which would split it.", "The remaining notes are on the crystal's structure and ground state.", "r²SCAN can give a metal moments that are too large, or that the real one lacks, and can choose the wrong order."], "caution": "Some of these results are doubtful; see the notes after them.", "structure": {"cell": {"a": 4.207, "c": 10.112}, "sites": [["Sr", "2g", 0, 0.5, 0.2549], ["Mn", "1a", 0, 0, 0], ["Ni", "1b", 0.5, 0.5, 0], ["Ni", "2g", 0, 0.5, 0.617], ["Ge", "1c", 0.5, 0.5, 0.5], ["Ge", "1d", 0, 0, 0.5], ["Ge", "2g", 0, 0.5, 0.8671]], "relaxed_in": "r²SCAN", "starting_structure": "a calculated one from the Alexandria database"}, "values": {"sites": {"Sr": {"Vzz_1e21_V_per_m2": 1.48, "asymmetry": 0.01, "isotope": "87Sr", "quadrupole_coupling_size_MHz": 10.9, "highest_NQR_line_MHz": 1.82}, "Mn": {"Vzz_1e21_V_per_m2": 1.88, "asymmetry": 0.0, "Vzz_axis": "along c", "isotope": "55Mn", "quadrupole_coupling_size_MHz": 15.0, "highest_NQR_line_MHz": 4.51}, "Ni1": {"Vzz_1e21_V_per_m2": -0.37, "asymmetry": 0.0, "isotope": "61Ni", "quadrupole_coupling_size_MHz": 1.47, "highest_NQR_line_MHz": 0.733}, "Ni2": {"Vzz_1e21_V_per_m2": -2.78, "asymmetry": 0.02, "isotope": "61Ni", "quadrupole_coupling_size_MHz": 10.9, "highest_NQR_line_MHz": 5.44}, "Ge1": {"Vzz_1e21_V_per_m2": -9.2, "asymmetry": 0.0, "isotope": "73Ge", "quadrupole_coupling_size_MHz": 43.6, "highest_NQR_line_MHz": 7.27}, "Ge2": {"Vzz_1e21_V_per_m2": -10.3, "asymmetry": 0.0, "isotope": "73Ge", "quadrupole_coupling_size_MHz": 49.0, "highest_NQR_line_MHz": 8.16}, "Ge3": {"Vzz_1e21_V_per_m2": -5.41, "asymmetry": 0.14, "isotope": "73Ge", "quadrupole_coupling_size_MHz": 25.6, "highest_NQR_line_MHz": 4.26}}}, "ground_state": {"method": "r²SCAN", "program": "our DFT code", "energy_above_hull_meV_per_atom": 59, "magnetic_order": "ferromagnetic"}, "notes_on_the_results": {"notes": ["By Löwdin's projections, Mn's d orbitals hold 5.56 electrons, and dxy + dx²−y² − (dxz + dyz)/2 − dz² is +0.05, with z along the axis of Vzz. These counts move charge from anions to cations, so they compare only between sites with like neighbours, and to about 0.03 electron. A positive imbalance makes Vzz more positive, but uneven p orbitals, which aren't counted, often outweigh it.", "The gradient at Ni1 and Ni2 is less sure than the known error says. In our repeats of gradients over 0.3 × 10²¹ V/m² that passed our other checks, our DFT code's and VASP's sizes differed by over a quarter at 17 of 48 sites of Ni and 12 of 44 of Ir, against 4% of all others.", "At Sr, Ni1, Ni2, Ge1, Ge2 and Ge3, a coarser mesh of k-points may change the gradient by up to a quarter, or by 0.04 × 10²¹ V/m² where it is small."]}, "run_times": {"this_property": ["Our DFT code, r²SCAN single point with electric field gradients, 2 runs (10 atoms, spin-polarised): 68 s (1,024 k-points) and 2.0 min (2,250 k-points) on 16 vCPUs (AMD EPYC).", "Our DFT code, r²SCAN single point (10 atoms, 576 k-points, spin-polarised): 43 s on 16 vCPUs (Intel Xeon).", "Together these used 61 vCPU-minutes."]}}